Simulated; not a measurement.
{"material": "Pm-3m TmMg(100) on P6₃mc MoN(10-10)", "family": "joints between two conductors", "design": {"substrate": "MoN", "film": "TmMg", "fit": 1}, "method": "One abrupt interface between two stoichiometric slabs in vacuum, at 0 K, with the film strained to the substrate. Indices are on the axes of each space group's standard setting. Each crystal was relaxed beforehand in r²SCAN+rVV10 in VASP. The learned potential PET-MAD ranked its faces and endings, and with D3 chose the arrangement, and but for magnetic metals and some other magnets set the film's thinning and inner displacements and each slab's far face, which DFT holds as they are. r²SCAN+rVV10 in our DFT code (PAW, 480 eV, dipole correction) relaxed up to 6 Å on each side of the interface, and the same atoms of each slab alone, for up to three pairs of endings. The values are those of the pair with the highest work of separation less the cost of its two cuts, which is the potential's less what the bare slabs gain in DFT.", "check_against_measurements": {"summary": "The works were compared with published values for 30 pairs. The 6 pairs of solid elements, whose values rest on estimated surface energies, were 0.27 J/m² off (root mean square), but the 24 of a metal on a carbide, nitride or boride, mostly measured as liquid drops and then raised by 28% (the median by which the solid metals' calculated surface energies exceed their liquids' measured surface tensions), were 1.3 J/m² too high on average, and their differences hardly beat predicting none (1.15 against 1.26 J/m²). The work functions of 41 faces, nearly all of elements, were 0.31 eV off, and 0.11 eV too low on average. Works between other compounds, and the distance, are unchecked. About a fifth of the library was added after this comparison: most of its magnets, ordered alloys and semimetals, every crystal of over 24 atoms, and those with Pr, Nd or a noble gas.", "properties": {"work of separation": {"bar": "missed, with an error in a change of 1.18 J/m², against a bar of 0.45 and 1.44 for predicting no change", "least_change_taken_as_resolved": "1.45 J/m²"}, "contact potential": {"bar": "missed, with an error in a change of 0.41 eV, against a bar of 0.30 and 0.82 for predicting no change", "least_change_taken_as_resolved": "0.45 eV"}}}, "known_limit": "Where our DFT code holds a lanthanide's 4f shell in the core, it uses pslibrary's PAW files with an added f projector. That projector was set by agreement with VASP, so a repeat in VASP isn't wholly independent.", "warnings": ["The 4f electrons of Tm are held in the core, as for a trivalent atom, by pslibrary's PAW files with an added f projector that was set by agreement with VASP.", "Nothing tests how far the two crystals would react in time, or whether this interface could be grown. Other faces, endings or oxygen contents can give very different values."], "substrate": {"formula": "MoN", "space_group": "P6_3mc", "lattice_lengths_A": [5.733, 5.733, 5.637], "face": "(10-10)", "cells_in_the_ending": 1, "outer_planes_before_relaxing": "N₂, Mo₄ at 0.8 Å, N₂ at 1.7 Å, N₂ at 2.5 Å", "on_the_relaxed_bare_face": "each element's outermost atom lies at a depth of 0.0 Å for N and 0.8 Å for Mo", "bare_work_function_eV": 4.45}, "film": {"formula": "TmMg", "space_group": "Pm-3m", "lattice_lengths_A": [3.736, 3.736, 3.736], "face": "(100)", "cells_in_the_ending": 1, "outer_planes_before_relaxing": "Tm, Mg at 1.9 Å", "on_the_relaxed_bare_face": "each element's outermost atom lies at a depth of 0.0 Å for Tm and 1.9 Å for Mg", "note": "The lattice lengths are the unstrained crystal's, and the bare levels the strained film's.", "bare_work_function_eV": 3.14}, "fit": "5 cells of TmMg(100) on 2 of MoN(10-10), with [02-1] along [1-213], in 64.6 Å² and 136 atoms; the film is strained by −2.9% and −4.6% in the plane and +5.5% along its normal", "values": {"work_of_separation_J_per_m2": 3.73, "shortest_distance_across_A": 2.21, "contact_potential_eV": -1.31}, "standard_errors": {"work_of_separation_J_per_m2": 0.02, "contact_potential_eV": 0.01}, "definitions": {"work_of_separation_J_per_m2": "The energy to part the interface into two relaxed slabs, with the film still strained.", "shortest_distance_across_A": "The shortest distance between an atom of the substrate and one of the film.", "contact_potential_eV": "The film's work function less the substrate's, on the bare faces that join.", "standard_errors": "Rough allowances for tied endings, a field in a slab, charge in r²SCAN's bands or a semimetal's gap on the k-mesh. They aren't statistical, and leave out the method's own error."}, "search": ["the learned potential PET-MAD, with D3's dispersion, relaxed 32 placings of 4 pairs of endings, and has a work of separation of 3.44 J/m² for this one", "MoN ends, before relaxing and in one cell of its face, in N₂, Mo₄ at 0.8 Å, N₂ at 1.7 Å, N₂ at 2.5 Å", "TmMg ends, before relaxing and in one cell of its face, in Tm, Mg at 1.9 Å", "the potential has no spin, and was given Y in place of Tm"], "other_endings": ["in the same DFT with MoN ending in another arrangement of the same planes, which ranks 0.05 J/m² behind: contact potential −1.30 eV and work of separation 3.68 J/m², with a bare work function of 4.44 eV for MoN and Tm–N nearest across (its joined cell's furthest atom, of Tm, moved 0.42 Å)", "in the same DFT with TmMg ending in Mg, Tm at 1.9 Å, which ranks 1.54 J/m² behind: contact potential −1.03 eV and work of separation 2.24 J/m², with a bare work function of 3.42 eV for TmMg and Mg–N nearest across (its joined cell's furthest atom, of Tm, moved 1.46 Å; less sure, for a rearranged joined cell)", "another pair of endings ties with the first, in this ranking or in the potential's alone, so its values could have come first"], "bonding": "shortest distance across 2.21 Å (Tm–N, the film's atom first); contacts within 1.17 times their covalent radii and 0.7 Å of both atoms' shortest: Tm–N 12.4 per nm² at 2.21–2.45 Å, Tm–Mo 9.3 per nm² at 2.71–3.05 Å", "structure": {"cell_A": [[5.637, 5.733, 0.0], [-5.637, 5.733, 0.0], [0.0, 0.0, 43.2]], "symbols": "N N Mo Mo Mo Mo N N N N Mo Mo Mo Mo N N N N Mo Mo Mo Mo N N N N Mo Mo Mo Mo N N N N Mo Mo Mo Mo N N N N Mo Mo Mo Mo N N N N Mo Mo Mo Mo N N N N Mo Mo Mo Mo N N N N Mo Mo Mo Mo N N N N Mo Mo Mo Mo N N N N Mo Mo Mo Mo N N N N Mo Mo Mo Mo N N Mg Tm Mg Tm Mg Tm Mg Tm Mg Tm Mg Tm Mg Tm Mg Tm Mg Tm Mg Tm Mg Tm Mg Tm Mg Tm Mg Tm Mg Tm Mg Tm Mg Tm Mg Tm Mg Tm Mg Tm", "substrate_atoms": 96, "positions_from_the_learned_potential_A": [[-1.42, 7.16, 6.59], [4.21, 4.3, 6.59], [-2.69, 5.73, 7.29], [-2.75, 8.59, 7.38], [-0.1, 8.6, 7.33], [5.58, 5.73, 7.38], [-4.23, 7.16, 7.81], [1.41, 4.3, 7.81], [-1.36, 8.59, 8.91], [-1.49, 5.73, 8.9], [0.03, 4.37, 9.63], [0.03, 1.35, 9.63], [-2.85, 7.25, 9.69], [2.79, 4.21, 9.69], [1.3, 2.86, 10.5], [-4.19, 5.73, 10.5], [-1.38, 10.03, 11.32], [-1.38, 7.17, 11.32], [-2.81, 8.6, 12.04], [-2.84, 5.73, 12.17], [-0.03, 5.73, 12.17], [0.01, 2.87, 12.31], [1.46, 4.3, 13.0], [-4.18, 7.17, 13.0], [4.27, 5.73, 13.83], [-1.54, 8.6, 13.83], [0.01, 1.55, 14.59], [0.01, 4.18, 14.59], [2.83, 4.42, 14.72], [-2.81, 7.05, 14.72], [1.29, 5.73, 15.47], [1.47, 2.87, 15.49], [-1.42, 7.18, 16.3], [-1.32, 10.04, 16.31], [-2.84, 5.69, 17.03], [2.85, 2.96, 17.17], [0.04, 8.53, 17.09], [-0.04, 0.1, 17.27], [-4.19, 7.18, 17.92], [1.38, 4.31, 17.92], [-1.33, 8.65, 18.8], [-1.48, 5.8, 18.79], [0.06, 4.58, 19.55], [0.02, 1.31, 19.62], [-2.83, 7.3, 19.48], [2.77, 4.13, 19.58], [1.17, 2.94, 20.48], [-4.05, 5.83, 20.49], [4.21, 7.16, 6.59], [-1.43, 4.3, 6.59], [2.94, 5.73, 7.29], [-2.75, 2.86, 7.38], [-0.1, 2.87, 7.33], [-0.06, 5.73, 7.38], [1.4, 7.16, 7.81], [1.41, 10.03, 7.81], [-1.36, 2.86, 8.91], [4.15, 5.73, 8.9], [0.03, 10.11, 9.63], [0.03, 7.08, 9.63], [2.78, 7.25, 9.69], [-2.85, 4.21, 9.69], [1.3, 8.6, 10.5], [1.45, 5.73, 10.5], [-1.38, 4.3, 11.32], [-1.38, 1.43, 11.32], [-2.81, 2.87, 12.04], [2.79, 5.73, 12.17], [5.61, 5.73, 12.17], [0.01, 8.6, 12.31], [-4.18, 4.3, 13.0], [1.46, 7.17, 13.0], [-1.36, 5.73, 13.83], [-1.54, 2.87, 13.83], [0.01, 7.28, 14.59], [0.01, 9.92, 14.59], [-2.81, 4.42, 14.72], [2.83, 7.05, 14.72], [-4.37, 5.73, 15.48], [1.5, 8.6, 15.49], [-1.43, 1.46, 16.32], [-1.32, 4.32, 16.31], [2.82, 5.68, 17.04], [-2.76, 2.98, 17.22], [0.0, 2.79, 17.15], [-0.0, 5.82, 17.2], [1.54, 7.18, 17.93], [1.37, 10.06, 17.96], [-1.3, 2.95, 18.87], [4.09, 5.79, 18.83], [-0.02, 10.2, 19.56], [0.05, 7.17, 19.42], [2.81, 7.46, 19.71], [-2.82, 4.27, 19.57], [1.19, 8.64, 20.47], [1.63, 5.78, 20.48], [-1.98, 5.5, 36.61], [-3.1, 7.79, 34.51], [-1.97, 5.5, 32.44], [-3.1, 7.79, 30.38], [-1.98, 5.5, 28.41], [-3.12, 7.76, 26.34], [-1.88, 5.44, 24.29], [-3.27, 7.7, 22.19], [1.41, 4.35, 36.61], [0.28, 6.65, 34.51], [1.41, 4.35, 32.44], [0.28, 6.65, 30.38], [1.4, 4.35, 28.41], [0.28, 6.68, 26.34], [1.41, 4.37, 24.33], [0.41, 6.73, 22.18], [2.53, 7.79, 36.61], [-4.23, 4.35, 34.51], [2.53, 7.79, 32.44], [-4.23, 4.35, 30.38], [2.53, 7.79, 28.41], [-4.23, 4.35, 26.33], [2.65, 7.75, 24.34], [-4.22, 4.34, 22.23], [0.28, 0.91, 36.61], [-0.85, 3.21, 34.51], [0.28, 0.91, 32.44], [-0.85, 3.21, 30.38], [0.28, 0.91, 28.41], [-0.84, 3.22, 26.41], [0.15, 0.94, 24.33], [-0.82, 3.15, 21.98], [-0.85, 8.94, 36.61], [3.66, 5.5, 34.51], [-0.85, 8.94, 32.44], [3.66, 5.5, 30.38], [-0.85, 8.94, 28.41], [3.64, 5.49, 26.43], [-0.95, 9.01, 24.28], [3.64, 5.59, 21.97]], "relaxed_positions_A": [[-1.42, 7.16, 6.59], [4.21, 4.3, 6.59], [-2.69, 5.73, 7.29], [-2.75, 8.59, 7.38], [-0.1, 8.6, 7.33], [5.58, 5.73, 7.38], [-4.23, 7.16, 7.81], [1.41, 4.3, 7.81], [-1.36, 8.59, 8.91], [-1.49, 5.73, 8.9], [0.03, 4.37, 9.63], [0.03, 1.35, 9.63], [-2.85, 7.25, 9.69], [2.79, 4.21, 9.69], [1.3, 2.86, 10.5], [-4.19, 5.73, 10.5], [-1.38, 10.03, 11.32], [-1.38, 7.17, 11.32], [-2.81, 8.6, 12.04], [-2.84, 5.73, 12.17], [-0.03, 5.73, 12.17], [0.01, 2.87, 12.31], [1.46, 4.3, 13.0], [-4.18, 7.17, 13.0], [4.27, 5.73, 13.83], [-1.54, 8.6, 13.83], [0.01, 1.55, 14.59], [0.01, 4.18, 14.59], [2.83, 4.42, 14.72], [-2.81, 7.05, 14.72], [1.3, 5.73, 15.48], [1.46, 2.87, 15.49], [-1.34, 7.16, 16.31], [-1.4, 10.01, 16.31], [-2.81, 5.75, 17.02], [2.8, 2.83, 17.13], [0.0, 8.65, 17.11], [-0.02, -0.04, 17.29], [-4.28, 7.16, 17.96], [1.47, 4.3, 17.96], [-1.35, 8.6, 18.8], [-1.5, 5.72, 18.78], [0.03, 4.5, 19.55], [-0.02, 1.2, 19.66], [-2.82, 7.26, 19.47], [2.77, 4.04, 19.61], [1.12, 2.89, 20.58], [-3.99, 5.78, 20.52], [4.21, 7.16, 6.59], [-1.43, 4.3, 6.59], [2.94, 5.73, 7.29], [-2.75, 2.86, 7.38], [-0.1, 2.87, 7.33], [-0.06, 5.73, 7.38], [1.4, 7.16, 7.81], [1.41, 10.03, 7.81], [-1.36, 2.86, 8.91], [4.15, 5.73, 8.9], [0.03, 10.11, 9.63], [0.03, 7.08, 9.63], [2.78, 7.25, 9.69], [-2.85, 4.21, 9.69], [1.3, 8.6, 10.5], [1.45, 5.73, 10.5], [-1.38, 4.3, 11.32], [-1.38, 1.43, 11.32], [-2.81, 2.87, 12.04], [2.79, 5.73, 12.17], [5.61, 5.73, 12.17], [0.01, 8.6, 12.31], [-4.18, 4.3, 13.0], [1.46, 7.17, 13.0], [-1.36, 5.73, 13.83], [-1.54, 2.87, 13.83], [0.01, 7.28, 14.59], [0.01, 9.92, 14.59], [-2.81, 4.42, 14.72], [2.83, 7.05, 14.72], [-4.36, 5.73, 15.49], [1.48, 8.6, 15.5], [-1.36, 1.45, 16.32], [-1.39, 4.3, 16.31], [2.83, 5.75, 17.03], [-2.82, 2.84, 17.2], [-0.02, 2.91, 17.13], [0.01, 5.67, 17.21], [1.47, 7.16, 17.97], [1.44, 10.04, 18.01], [-1.32, 2.85, 18.84], [4.1, 5.72, 18.83], [-0.05, 10.12, 19.55], [-0.01, 7.06, 19.43], [2.81, 7.39, 19.7], [-2.77, 4.17, 19.63], [1.15, 8.55, 20.53], [1.65, 5.67, 20.58], [-2.0, 5.44, 36.44], [-3.13, 7.73, 34.35], [-2.0, 5.44, 32.27], [-3.13, 7.73, 30.21], [-2.0, 5.44, 28.24], [-3.14, 7.68, 26.29], [-1.86, 5.37, 24.25], [-3.34, 7.52, 22.12], [1.38, 4.29, 36.44], [0.26, 6.58, 34.35], [1.38, 4.29, 32.27], [0.25, 6.58, 30.21], [1.38, 4.29, 28.24], [0.26, 6.64, 26.29], [1.38, 4.29, 24.32], [0.47, 6.81, 22.1], [2.51, 7.73, 36.44], [-4.25, 4.29, 34.35], [2.51, 7.73, 32.27], [-4.26, 4.29, 30.21], [2.51, 7.73, 28.24], [-4.26, 4.29, 26.24], [2.66, 7.71, 24.31], [-4.26, 4.3, 22.15], [0.26, 0.85, 36.44], [-0.87, 3.14, 34.35], [0.26, 0.85, 32.27], [-0.87, 3.14, 30.21], [0.25, 0.85, 28.24], [-0.85, 3.16, 26.43], [0.11, 0.88, 24.32], [-0.8, 3.04, 21.96], [-0.87, 8.88, 36.44], [3.64, 5.44, 34.35], [-0.87, 8.88, 32.27], [3.64, 5.44, 30.21], [-0.87, 8.88, 28.24], [3.62, 5.42, 26.42], [-1.01, 8.93, 24.25], [3.57, 5.53, 21.96]], "largest_force_eV_per_A": 0.068}, "run_times": ["structure search with the learned potential PET-MAD and D3 (136 atoms): 260 s on 16 vCPUs (Intel Xeon).", "r²SCAN+rVV10 relaxation of a slab in our DFT code, 7 runs (40 to 136 atoms): 19 to 828 s each on 16 vCPUs (AMD EPYC, Intel Xeon).", "r²SCAN+rVV10 single point of a slab in our DFT code, 7 runs (40 to 136 atoms): 18 to 355 s each on 16 vCPUs (AMD EPYC, Intel Xeon)."]}